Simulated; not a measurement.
{"formula": "YMgCo2Ge2", "space_group": "P-3m1", "property": "magnetic ordering temperature, exchange couplings and magnons", "method": {"name": "r²SCAN linear response, with a classical Monte Carlo", "program": "The DFT code and UppASD 6.0.2"}, "notes": ["The spins are turned slightly, with all the electrons free to relax, and the energy is mapped on E = −Σ J e·e over pairs of unit vectors, so a positive J favours parallel spins.", "The model leaves out anisotropy, which can hold a collinear order against a small gain.", "The Curie–Weiss temperature is much rougher than an ordering temperature, and can have the wrong sign where couplings compete.", "A coupling's neighbours are the number of such pairs that an atom of its first site has, on average.", "The remaining notes are on the crystal's structure and ground state.", "r²SCAN puts the magnetic metals Cr, Fe and Co too low in energy beside many of their compounds, so one that has been made can seem unstable, most of all where that element is among its competing phases.", "r²SCAN can give a metal moments that are too large, or that the real one lacks, and can choose the wrong order."], "caution": "Some of these results are doubtful; see the notes after them.", "structure": {"cell": {"a": 4.115, "c": 6.643}, "sites": [["Y", "1a", 0, 0, 0], ["Mg", "1b", 0, 0, 0.5], ["Co", "2d", "1/3", "2/3", 0.3487], ["Ge", "2d", "1/3", "2/3", 0.7204]], "relaxed_in": "r²SCAN", "starting_structure": "a calculated one from the Alexandria database"}, "values": {"curie_temperature_K": null, "mean_field_temperature_K": null, "curie_weiss_temperature_K": 129, "model_keeps_the_order": false, "magnon_bandwidth_meV": null, "mean_spins_with_what_they_induce_μB": {"Co": 0.91}, "chief_couplings": [{"pair": "Co–Co", "distance_Å": 3.11, "neighbours": 3, "J_meV": 17.3}, {"pair": "Co–Co", "distance_Å": 4.11, "neighbours": 6, "J_meV": -8.6}, {"pair": "Co–Co", "distance_Å": 5.16, "neighbours": 3, "J_meV": -0.9}, {"pair": "Co–Co", "distance_Å": 6.6, "neighbours": 6, "J_meV": 2.1}, {"pair": "Co–Co", "distance_Å": 6.64, "neighbours": 5, "J_meV": 1.6}, {"pair": "Co–Co", "distance_Å": 8.23, "neighbours": 6, "J_meV": 3.0}, {"pair": "Co–Co", "distance_Å": 12.05, "neighbours": 3, "J_meV": -1.3}]}, "ground_state": {"method": "r²SCAN", "program": "dft", "energy_above_hull_meV_per_atom": 75, "magnetic_order": "ferromagnetic", "kind_of_order_is_decided_in_this_method": false}, "notes_on_the_results": {"notes": ["In this calculation it is a metal.", "All of one atom's couplings add up to: Co +33.3 meV. The model fades them out between 12 and 24 Å, and each sum is of the faded ones, though the chief couplings are given whole.", "Cooled in UppASD, the model ends in another collinear order, 19 meV per spin below this order. That gain is 52.9% of the cooled state's energy. In that state the Co–Co pairs at 3.11 Å that are parallel in this order have a mean cosine of +0.34, and the Co–Co pairs at 4.11 Å that are parallel in this order have a mean cosine of −0.34.", "In a classical Monte Carlo (UppASD) the cooled state orders at 182 K, against 273 K in mean field. Since that state isn't the collinear order that was calculated, neither of its temperatures is given as a value. Couplings from small turns may not hold so far from the calculated order, so they suggest only that turning some spins would lower it. Moments this small change their size as they turn, which the model leaves out, so the temperatures may be wrong by a factor of two or more.", "The response is on a k-mesh of 1,125 points, with a smearing of 0.1 eV.", "A metal's distant couplings converge slowly. In our test on 142 metals of up to 16 atoms, by the force theorem, a k-mesh 1.5 times as fine, with the couplings faded out by 36 Å, changed the mean-field temperature by a median 1%. It changed those stiffnesses and magnon speeds that we would give as values by a median 3%, and one in ten by over 14%, and it reversed the order's stability against small turns in 9 of the metals.", "The remaining notes are on the crystal's structure and ground state.", "The magnetic order is undecided, since the lowest states are too close to rank with confidence."]}, "run_times": {"this_property": ["r²SCAN single point (6 atoms, 196 k-points, spin-polarised, light settings): 9 s on 4 vCPUs (Intel Xeon).", "r²SCAN single point with exchange couplings (6 atoms, 1,125 k-points, spin-polarised): 8.6 min on 8 vCPUs (Intel Xeon).", "UppASD, classical Heisenberg Monte Carlo temperature scan with the model's ground state (2 spins and 1,197 couplings per cell, supercells of some thousands of spins): 6.8 min on 4 vCPUs (AMD EPYC).", "Together these used 96 vCPU-minutes."]}}